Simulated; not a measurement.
{"formula": "Sr3Pd2Sn4", "space_group": "C2/m", "property": "surface energy and work function", "of": {"face": "(2 0 -1)", "terminations": ["Sr, with Pd at 0.43 Å beneath it as cut", "Pd, with Sr at 1.11 Å beneath it as cut"]}, "method": {"name": "r²SCAN on a slab", "program": "dft", "known_error": "In our r²SCAN tests, work functions were 0.2 eV too low on average and up to 0.7 (37 faces of 16 crystals), and five elements' mean surface energies within 21% of measurement; compounds' are untested."}, "notes": ["The surface stress is rough: in our test on one face of a metal, it went from 0.8 to 1.9 N/m with the mesh and the thickness.", "The cut breaks 13.8 Sr–Pd (3.36 to 3.43 Å), 13.8 Sr–Sn (3.20 to 3.54 Å), 4.6 Pd–Sn (2.73 Å) and 2.3 Sr–Sr (4.04 Å) bonds per nm², for the two new faces together.", "The slab's two sides differ, so its energy and stress are their means, and any pair of numbers is in the order of the terminations.", "The slab is bare and stoichiometric. A learned potential (PET-OMat) chose its cut and starting positions, from which r²SCAN relaxed it, with its middle held. A reconstruction may have been missed, and no other thickness was tried.", "The values leave out spin–orbit coupling."], "caution": "Some of these results are doubtful; see the notes after them.", "structure": {"cell": {"a": 11.629, "b": 4.819, "c": 9.379, "beta": 111.91}, "sites": [["Sr", "2a", 0, 0, 0], ["Sr", "4i", 0.3217, 0, 0.3696], ["Pd", "4i", 0.4043, 0, 0.7315], ["Sn", "4i", 0.0216, 0, 0.35], ["Sn", "4i", 0.2598, 0, 0.9031]], "relaxed_in": "r²SCAN", "starting_structure": "a calculated one from the Alexandria database", "slab": {"atoms": 27, "thickness_A": 16.9, "surface_cell": {"a": 4.82, "b": 9.32, "gamma": 75.0}}}, "values": {"mean_surface_energy_J_per_m2": 0.81, "work_function_eV": [2.07, 3.62], "mean_tensile_surface_stress_averaged_over_directions_N_per_m": 0.3, "outer_atoms_move_out_from_slab_middle_A": [{"Sr": 0.33}, {"Pd": -0.41}]}, "ground_state": {"method": "r²SCAN", "program": "dft", "energy_above_hull_meV_per_atom": 37, "magnetic_order": "none"}, "notes_on_the_results": {"notes": ["Relaxing forms new Pd–Sn bonds of 2.77 Å in place of severed ones.", "Another cut of this face, which the learned potential puts about as low or lower, wasn't calculated to the end or failed a check."]}, "run_times": {"this_property": ["The learned potential PET-OMat, first guess at the structure, which DFT may not use (9 atoms): 12 s on 4 vCPUs (Intel Xeon).", "The learned potential PET-OMat, screening and relaxations of candidate slabs, 3 runs (at most 112 atoms): from 47 s (1 face) to 5.4 min (15 faces) on 16 vCPUs (AMD EPYC), summing to 7.7 min.", "r²SCAN relaxation in a fixed cell, 5 runs (cell with vacuum): from 26 s (18 atoms, 64 k-points, 5 steps) to 90 s (54 atoms, 16 k-points, 7 steps) on 16 vCPUs, summing to 5.0 min.", "r²SCAN single point, 9 runs: from 24 s (18 atoms, 144 k-points, cell with vacuum) to 3.2 min (54 atoms, 36 k-points, cell with vacuum) on 16 vCPUs, summing to 10 min.", "Together these used 6.1 vCPU-hours.", "These runs were for 5 cuts of its faces together."]}}